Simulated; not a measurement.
{"formula": "Hf4InAlC2", "space_group": "P-6m2", "property": "plasma frequency and Fermi velocity", "method": {"name": "r²SCAN", "program": "The DFT code and BoltzTraP2 26.3.1", "known_error": "In our tests on 28 metals, its plasma frequencies missed the measured ones by 13% in the median and were mostly too high, most of all in the magnets Fe and FeSn, at 1.7 and 2.6 times the measured."}, "notes": ["BoltzTraP2 interpolated the bands from 735 irreducible k-points. The sums over the Fermi surface are at 300 K, without spin–orbit coupling. The plasma frequency is Drude's, unscreened. All electrons are taken to have one mean free path λ, which isn't calculated. Correlations that make electrons heavier are left out."], "structure": {"cell": {"a": 3.289, "c": 14.567}, "sites": [["Hf", "2g", 0, 0, 0.3401], ["Hf", "2h", "1/3", "2/3", 0.1708], ["In", "1a", 0, 0, 0], ["Al", "1d", "1/3", "2/3", 0.5], ["C", "2i", "2/3", "1/3", 0.2541]], "relaxed_in": "r²SCAN", "starting_structure": "a calculated one from the Open Quantum Materials Database"}, "values": {"plasma_frequency_eV": 4.19, "rms_fermi_velocity_1e5_m_per_s": 6.74, "resistivity_times_mean_free_path_1e-16_ohm_m2": 19.3, "lowest_plasma_frequency_eV": 2.06, "highest_plasma_frequency_eV": 4.92, "resistivity_times_mean_free_path_along_best_axis_1e-16_ohm_m2": 14.5, "resistivity_times_mean_free_path_along_worst_axis_1e-16_ohm_m2": 58.7}, "ground_state": {"method": "r²SCAN", "program": "dft", "energy_above_hull_meV_per_atom": 26, "magnetic_order": "none"}, "notes_on_the_results": {"notes": ["The plasma frequency is 4.92 eV in the ab plane and 2.06 along c, with a root mean square of 4.19. On their own k-mesh, these sums have 0.25 states per eV and atom at the Fermi level.", "The resistivity times λ is 14.5 × 10⁻¹⁶ Ω m² in the ab plane and 58.7 along c, with a harmonic mean of 19.3."]}, "run_times": {"this_property": ["r²SCAN single point with band energies, 2 runs (8 atoms, 432 k-points): 23 s (bands at 72 k-points) and 30 s (bands at 132 k-points) on 4 vCPUs (AMD EPYC).", "r²SCAN single point with band energies, 5 runs (8 atoms, 432 k-points): from 17 s (bands at 320 k-points) to 20 s (bands at 735 k-points) on 16 vCPUs (AMD EPYC), summing to 92 s.", "BoltzTraP2, band interpolation and Boltzmann transport, 4 runs (8 atoms, 5 bands): from 5 s (72 irreducible k-points) to 10 s (735 irreducible k-points) on 4 vCPUs (AMD EPYC), summing to 26 s.", "Together these used 30 vCPU-minutes."]}}